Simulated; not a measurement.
{"material": "amorphous C₅₈H₂₈Si₁₄ at 1.901 g/cm³", "nominal_atomic_percent": {"C": 58.0, "H": 28.0, "Si": 14.0}, "how_its_cells_were_made": "Learned potentials (NEPs) cooled 6 melts of about 122 atoms (starting temperature 3900 to 4000 K) at 8.5 to 35 K/ps, at the stated density. Of several coolings of each, the amorphous one of lowest energy was annealed by the learned potential PET-MAD. The amorphous ones were 6 from NEP89. VASP, in r²SCAN+rVV10 without spin, then relaxed each glass's atoms at 0 K. Springs hindered gas molecules from forming while it was hot. The density is an input. So fast a quench leaves far more dangling bonds than a real film has, and the composition may really crystallise or unmix.", "remarks": ["Some of these results are doubtful; see the notes after them."], "cell": "Number 5 of 6. One cell's values scatter about the glass's.", "atoms_in_the_cell": {"C": 71, "H": 34, "Si": 17}, "structure": {"method": "A learned potential's quench, last relaxed in r²SCAN+rVV10 by our DFT code.", "cubic_cell_side_angstrom": 10.603, "positions_angstrom": {"C": [[6.67, 6.85, 0.29], [10.26, 9.48, 4.75], [3.63, 9.31, 6.57], [8.07, 4.83, 3.65], [3.56, 4.36, 4.18], [2.86, 4.93, 0.56], [2.8, 2.0, 0.87], [3.1, 4.17, 7.63], [10.57, 0.85, 6.25], [3.03, 10.41, 2.36], [10.53, 5.11, 3.89], [6.64, 9.88, 2.22], [3.09, 7.28, 4.38], [4.32, 7.93, 6.74], [6.68, 3.9, 5.41], [10.47, 3.4, 6.26], [2.99, 0.49, 0.98], [7.24, 6.78, 2.6], [8.72, 8.33, 7.8], [3.04, 0.41, 4.83], [10.08, 9.2, 1.41], [0.06, 6.0, 2.93], [5.15, 2.87, 7.01], [9.47, 8.7, 3.71], [3.09, 8.98, 2.72], [5.36, 3.74, 5.94], [3.3, 5.14, 3.02], [3.29, 4.96, 6.46], [3.1, 8.69, 4.16], [10.12, 4.02, 0.03], [9.76, 7.38, 7.09], [1.82, 0.32, 8.58], [3.01, 2.85, 1.95], [0.74, 6.93, 0.65], [0.19, 7.02, 2.09], [6.29, 2.26, 7.58], [3.07, 2.19, 3.19], [6.84, 4.57, 4.2], [2.39, 4.66, 8.73], [8.53, 2.65, 1.46], [5.58, 7.81, 5.86], [9.17, 3.74, 5.54], [3.21, 9.68, 5.17], [8.39, 10.52, 10.56], [9.01, 3.93, 0.83], [7.1, 2.26, 0.93], [3.69, 2.73, 7.44], [2.6, 4.1, 10.07], [3.23, 6.63, 3.13], [8.12, 5.1, 1.09], [3.19, 3.01, 4.31], [7.26, 5.06, 9.29], [2.44, 2.63, 10.19], [8.56, 0.61, 4.53], [7.85, 3.39, 6.06], [9.26, 4.5, 4.35], [7.39, 5.69, 0.04], [10.19, 8.32, 2.44], [4.21, 4.55, 5.51], [4.81, 7.76, 8.18], [3.04, 4.33, 1.85], [1.24, 5.65, 8.58], [0.63, 2.12, 5.75], [2.99, 0.75, 3.43], [3.21, 7.64, 2.1], [9.82, 0.06, 5.22], [6.12, 8.78, 1.63], [7.58, 2.55, 7.16], [6.65, 7.44, 1.55], [7.92, 5.59, 2.4], [9.23, 10.39, 1.37]], "H": [[0.58, 2.13, 4.65], [8.39, 2.85, 2.52], [5.34, 8.91, 0.87], [7.3, 5.8, 8.49], [7.7, 0.6, 5.21], [8.69, 1.66, 4.26], [6.08, 6.85, 6.02], [0.25, 1.72, 2.62], [0.53, 4.26, 6.17], [5.96, 4.9, 3.66], [5.02, 6.7, 8.39], [0.6, 5.14, 7.83], [8.21, 8.9, 7.02], [6.35, 2.78, 1.53], [8.63, 0.91, 10.15], [5.76, 8.3, 8.3], [6.14, 7.33, 10.09], [9.39, 6.35, 7.18], [9.45, 6.35, 9.41], [4.32, 10.09, 6.92], [5.36, 7.91, 4.8], [6.99, 2.66, 10.52], [0.82, 4.88, 4.46], [8.41, 2.09, 7.7], [6.16, 1.56, 8.4], [7.1, 7.14, 3.61], [10.28, 3.26, 7.33], [6.28, 4.57, 9.2], [7.96, 7.71, 8.28], [8.02, 4.31, 9.09], [9.73, 7.6, 6.02], [6.28, 8.6, 6.15], [0.59, 9.06, 5.1], [9.02, 7.81, 4.17]], "Si": [[0.35, 2.41, 10.05], [0.04, 0.68, 8.06], [0.29, 8.6, 10.52], [9.34, 9.58, 9.1], [1.03, 7.29, 7.5], [0.03, 5.71, 10.03], [2.67, 6.86, 0.55], [3.2, 1.55, 8.83], [10.03, 1.46, 1.4], [8.28, 10.06, 3.05], [3.62, 8.38, 9.54], [2.18, 9.28, 7.81], [2.66, 2.02, 5.79], [4.5, 0.09, 10.31], [6.7, 0.42, 0.73], [2.0, 10.11, 10.25], [2.9, 6.75, 6.11]]}}, "density": {"method": "It's an input.", "g_per_cm3": 1.9}, "pressure": {"method": "The static pressure at that density, in r²SCAN+rVV10 by our DFT code.", "known_error": "It was within 1.5 GPa of VASP's in 19 films. It depends on the quench, and isn't a prediction of a deposited film's stress.", "gpa": -1.7}, "thermal_conductivity": {"method": "Calculated by the harmonic theory of Allen and Feldman, in r²SCAN+rVV10 without spin, by our plane-wave PAW DFT code. That relaxed the cell's atoms again at its volume, to 0.003 eV/Å, and found its force constants by perturbation theory, at 500 eV and the k-point (¼, ¼, ¼). They were interpolated to 4×4×4 wavevectors. The long-ranged forces of the Born charges are left out in this cell, and the levels there are smeared by 0.05 eV. A mode's diffusivity sums its couplings to the others by the heat flux, and we gave that sum's delta function a Gaussian's standard deviation of 2.2 meV, which is four spacings of the lower half of the modes. The modes have Bose–Einstein statistics, and the structure is frozen at every temperature. Anharmonicity, the long free paths of sound waves, any electrons' heat and a film's interfaces are left out.", "known_error": "It failed its check, and can read far too low. For 17 films of silicon nitride, silicon and carbon at room temperature, it gave a median 0.7 of the measured value, and 0.4 to 1.0 for eight in ten. It told them apart no better than one constant does. Hydrogenated silicon came out at a third of the measured value, and a bulk diamond-like carbon at under a tenth. Three carbon films read 0.8 to 1.5 at room temperature, and 0.4 to 0.9 at 100 K.", "cautions": ["Some of these results are doubtful; see the notes after them."], "at_300_k_w_per_m_k": 0.839, "along_x_y_and_z_at_300_k_w_per_m_k": [0.478, 1.15, 0.889], "by_temperature_w_per_m_k": {"100 K": 0.332, "150 K": 0.509, "200 K": 0.649, "250 K": 0.756, "300 K": 0.839, "400 K": 0.955, "500 K": 1.03, "600 K": 1.08}, "notes_on_the_results": {"cautions": ["In this cell, halving or doubling the Gaussian changes the value at 100 K by 10%.", "Its response to a field was very uneven, or off by over 10% by the program's estimate, so it was run again without the field."]}}, "notes_on_the_results": {"remarks": ["The cells together hold free molecules, which a real film might lose: 1 CH4."]}, "run_times": ["r²SCAN+rVV10 relaxation, perturbation theory with a field and Allen–Feldman sums in our DFT code (122 atoms): 776 s on 16 vCPUs (AMD EPYC).", "r²SCAN+rVV10 relaxation, perturbation theory and Allen–Feldman sums in our DFT code (122 atoms): 552 s on 16 vCPUs (AMD EPYC)."]}